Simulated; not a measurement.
{"formula": "VAl12", "space_group": "Im-3", "property": "magnetic moments under pressure", "method": {"name": "r²SCAN, from cells of slightly less and more volume with the shape and atoms relaxed, at 0 K", "program": "dft", "known_error": "In our tests of r²SCAN on three strongly magnetic metals, the net moment's fall with pressure was within 12% of the measured one in two of them, but three times too small in YFe₂, and in 29 crystals whose d ln m/d ln V was 1 or more, another meta-GGA found no magnetic order in half, and typically differed by a factor of two in the rest."}, "notes": ["The remaining notes are on the crystal's structure and ground state.", "r²SCAN can give a metal moments that are too large, or that the real one lacks, and can choose the wrong order."], "values": {"log_moment_slope_with_log_volume": 1.29, "hydrostatic_bulk_modulus_GPa": 89.5}, "structure": {"cell": {"a": 7.524}, "sites": [["V", "2a", 0, 0, 0], ["Al", "24g", 0, 0.1863, 0.3066]], "relaxed_in": "r²SCAN", "starting_structure": "a calculated one, made by putting other elements into a structure from the Materials Project or the Crystallography Open Database and relaxing it with the learned potential PET-OMat"}, "ground_state": {"method": "r²SCAN", "program": "dft", "energy_above_hull_meV_per_atom": 35, "magnetic_order": "ferromagnetic"}, "notes_on_the_results": {"notes": ["With 2% less and more volume (steps of 0.02 in ln V), and the shape and atoms relaxed, in the same magnetic order, the pressure changes by +1.87 and −1.71 GPa, which is a bulk modulus of 89.5 GPa.", "The integral of the spin density's size, which is 0.18 μB per atom, changes by −2.70% when squeezed and by +2.45% when stretched, so d ln m/d ln V is 1.29. The net moment changes by −0.021 and +0.017 μB per formula unit."]}, "run_times": {"this_property": ["r²SCAN relaxation in a fixed cell, 3 runs (13 atoms, 8×8×8 k-mesh, spin-polarised): from 12 s to 15 s (both of those: 3 steps) on 16 vCPUs, summing to 40 s."]}}